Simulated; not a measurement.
{"formula": "ScPdAu6", "space_group": "C2/m", "property": "Bader charges", "method": {"name": "r²SCAN, with Bader's analysis of the density", "program": "our DFT code", "known_error": "In our tests on over 100 crystals, our DFT code's and VASP's mean charges of an element differed by 0.01 e in the median, and by about 0.3 e at most, in perchlorates, where our DFT code's match a calculation with all the electrons."}, "notes": ["Sites are numbered by element in the order of the structure's list, and are given only where an element's atoms differ by 0.05 e or more.", "A Bader charge is not an oxidation state: in a salt it's usually smaller, and in an alloy it also counts how the atoms share the space.", "Our own script averages the atoms' charges, and gives any maximum of the density on a bond between two like atoms of a non-metal or metalloid to those atoms.", "Electrons between the atoms, as in an electride, count as an atom's unless the density has a maximum there.", "The values leave out spin–orbit coupling."], "structure": {"cell": {"a": 9.113, "b": 4.123, "c": 8.331, "beta": 117.48}, "sites": [["Sc", "2a", 0, 0, 0], ["Pd", "2c", 0, 0, 0.5], ["Au", "4i", 0.2467, 0, 0.3754], ["Au", "4i", 0.2498, 0, 0.8723], ["Au", "4i", 0.4987, 0, 0.2503]], "relaxed_in": "r²SCAN", "starting_structure": "a calculated one from the Alexandria database"}, "values": {"mean_charges_e": {"Sc": 1.74, "Pd": 0.05, "Au": -0.3}, "charges_of_unlike_sites_e": {"Au1": -0.19, "Au2": -0.42, "Au3": -0.29}, "mean_basin_volumes_Å3": {"Sc": 10.0, "Pd": 15.8, "Au": 18.8}}, "ground_state": {"method": "r²SCAN", "program": "our DFT code", "energy_above_hull_meV_per_atom": 30, "magnetic_order": "none"}, "run_times": {"this_property": ["Our DFT code, r²SCAN single point with Bader charges (8 atoms, 675 k-points): 13 s on 16 vCPUs (AMD EPYC)."]}}